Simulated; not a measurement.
{"formula": "Nb2PtAu", "space_group": "I4/mmm", "property": "relaxed structure and formation energy", "method": {"name": "r²SCAN", "program": "our DFT code", "known_error": "On alloys and other crystals with few anions or none in our tests, it missed measured formation enthalpies by 0.05 eV per atom and volumes by 1.5% on average. Its competing phases and elements may have used any of our builds. Put on one zero, their energies agreed within 0.13 meV per atom in nine of ten, but about one magnetic run in fifty ended in another state."}, "notes": ["A learned potential took the relaxation's first steps, and DFT finished it. No distortion of lower symmetry was looked for, except any that an order of spins or orbitals brings, so the crystal may be unstable against one.", "The values with spin–orbit coupling rest on a further run, with no atom moved. All the others leave it out. In our tests on six compounds, our DFT code and VASP differed by 0.01 eV per atom on average in the coupling's effect on the formation energy.", "The hull is built from a list of measured and predicted phases of these elements, in the same method. Most of those were relaxed by a learned potential and then loosely by DFT, which in a few left the potential's cell as it was.", "In our tests the cohesive energies of 22 transition metals missed by 0.4 eV per atom on average, and a compound carries its elements' errors in proportion.", "The states at the Fermi level are averaged over about 0.1 eV.", "The formation energy is relative to bcc Nb, fcc Pt and fcc Au.", "Our list of phases has no other structure of this formula, so none was compared."], "structure": {"cell": {"a": 3.999, "c": 8.361}, "sites": [["Nb", "4d", 0, 0.5, 0.25], ["Pt", "2a", 0, 0, 0], ["Au", "2b", 0, 0, 0.5]], "relaxed_in": "r²SCAN", "before_relaxation": {"source": "a calculated one from the Alexandria database", "space_group": "I4/mmm", "cell": {"a": 4.026, "c": 8.422}, "sites": [["Nb", "4d", 0, 0.5, 0.25], ["Pt", "2a", 0, 0, 0], ["Au", "2b", 0, 0, 0.5]]}}, "values": {"formation_energy_eV_per_atom": -0.39, "energy_above_hull_meV_per_atom": 56, "cohesive_energy_eV_per_atom": 5.88, "band_gap_eV": 0.0, "states_at_fermi_level_per_eV_per_atom": 0.6, "unenhanced_sommerfeld_coefficient_mJ_per_K2_per_mol_of_atoms": 1.41, "density_g_per_cm3": 14.35, "volume_Å3_per_atom": 16.72, "magnetic_order": "none", "formation_energy_with_spin_orbit_eV_per_atom": -0.412, "band_gap_with_spin_orbit_eV": 0.0, "states_at_fermi_level_with_spin_orbit_per_eV_per_atom": 0.6, "dimensions_of_bonding": 3, "is_polar": false, "nearest_neighbours_Å": {"Nb–Nb": 2.83, "Pt–Au": 2.83}, "neighbours": {"Nb": "4 Nb at 2.83 Å, 4 Pt at 2.89 Å and 4 Au at 2.89 Å [cuboctahedron]", "Pt": "4 Au at 2.83 Å and 8 Nb at 2.89 Å [cuboctahedron]", "Au": "4 Pt at 2.83 Å and 8 Nb at 2.89 Å [cuboctahedron]"}, "shortest_distances_of_other_pairs_Å": {"Pt–Pt": 4.0, "Au–Au": 4.0}, "lowest_mixture_of_other_formulas": [{"formula": "NbPt", "space_group": "P4/mmm", "share_of_atoms": 0.5, "formation_energy_eV_per_atom": -0.71, "structure_is_by_analogy": true}, {"formula": "Nb3Au2", "space_group": "I4/mmm", "share_of_atoms": 0.312, "formation_energy_eV_per_atom": -0.193, "structure_is_from": "the Materials Project"}, {"formula": "NbAu2", "space_group": "P6/mmm", "share_of_atoms": 0.188, "formation_energy_eV_per_atom": -0.168, "structure_is_from": "the Materials Project"}], "energy_above_that_mixture_meV_per_atom": 56}, "notes_on_the_results": {"notes": ["No lower state came from starting with parallel or opposed spins."]}, "run_times": {"relaxation_and_ground_state": ["The learned potential PET-MAD, first guess at the structure, which DFT may not use (4 atoms): 12 s on 4 vCPUs (AMD EPYC).", "Our DFT code, r²SCAN single point, 14 runs: from 6 s (4 atoms, 128 k-points, spin-polarised) to 29 s (8 atoms, 300 k-points, spin-polarised, light settings) on 4 vCPUs (Intel Xeon), summing to 3.6 min.", "Our DFT code, r²SCAN single point (8 atoms, 300 k-points, spin-polarised, light settings): 17 s on 16 vCPUs (Intel Xeon).", "Our DFT code, r²SCAN relaxation (4 atoms, 600 k-points, 6 steps): 12 s on 4 vCPUs (Intel Xeon).", "Our DFT code, r²SCAN relaxation (4 atoms, 3,200 k-points, 5 steps): 12 s on 16 vCPUs (Intel Xeon).", "Our DFT code, r²SCAN single point with band energies (4 atoms, 800 k-points, bands at 278 k-points): 16 s on 4 vCPUs (Intel Xeon).", "Our DFT code, r²SCAN single point with density of states (4 atoms, 2,025 k-points): 17 s on 4 vCPUs (Intel Xeon).", "Our DFT code, r²SCAN+SOC single point with density of states (4 atoms, 2,025 k-points): 26 s on 16 vCPUs (Intel Xeon).", "Together these used 33 vCPU-minutes."]}}